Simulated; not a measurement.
{"formula": "TaNbAu4", "space_group": "Cmmm", "property": "electric field gradients and quadrupole couplings", "method": {"name": "r²SCAN", "program": "dft", "known_error": "These runs use's own PAW data, which differ from the ground state's."}, "notes": ["The gradients are for atoms at rest. Vzz is the tensor's principal value of largest size. A coupling is the size of eQVzz/h, for the isotope's tabulated quadrupole moment Q (Stone, IAEA, INDC(NDS)-0833, 2021). A site's number counts its element's sites in the structure's order.", "Spin–orbit coupling is left out, which can move the gradients at and beside Ta and Au. In our tests it moved some heavy elements' by next to nothing, and Bi's in Bi₂Se₃ by over half."], "caution": "Some of these results are doubtful; see the notes after them.", "values": {"sites": {"Ta": {"Vzz_1e21_V_per_m2": 12.9, "asymmetry": 0.04, "isotope": "181Ta", "quadrupole_coupling_size_MHz": 986, "highest_NQR_line_MHz": 211}, "Nb": {"Vzz_1e21_V_per_m2": 5.73, "asymmetry": 0.04, "isotope": "93Nb", "quadrupole_coupling_size_MHz": 44.4, "highest_NQR_line_MHz": 7.39}, "Au1": {"Vzz_1e21_V_per_m2": -6.43, "asymmetry": 0.06, "Vzz_axis": "along b", "isotope": "197Au", "quadrupole_coupling_size_MHz": 85.1, "highest_NQR_line_MHz": 42.6}, "Au2": {"Vzz_1e21_V_per_m2": -6.34, "asymmetry": 0.13, "Vzz_axis": "along b", "isotope": "197Au", "quadrupole_coupling_size_MHz": 83.8, "highest_NQR_line_MHz": 42.0}}}, "structure": {"cell": {"a": 4.138, "b": 12.237, "c": 4.133}, "sites": [["Ta", "2a", 0, 0, 0], ["Nb", "2c", 0.5, 0, 0.5], ["Au", "4i", 0, 0.3381, 0], ["Au", "4j", 0, 0.1621, 0.5]], "relaxed_in": "r²SCAN", "starting_structure": "a calculated one from the Alexandria database"}, "ground_state": {"method": "r²SCAN", "program": "dft", "energy_above_hull_meV_per_atom": 15, "magnetic_order": "none"}, "notes_on_the_results": {"notes": ["By Löwdin's projections in the DFT code, Au1's d orbitals hold 9.61 electrons, and dxy + dx²−y² − (dxz + dyz)/2 − dz² is +0.03, with z along the axis of Vzz; Au2's d orbitals hold 9.61 electrons, and dxy + dx²−y² − (dxz + dyz)/2 − dz² is +0.03, with z along the axis of Vzz. These counts move charge from anions to cations, so they compare only between sites with like neighbours, and to about 0.03 electron. A positive imbalance makes Vzz more positive, but uneven p orbitals, which aren't counted, often outweigh it.", "The gradient at Au1 and Au2 is less sure than the known error says. Those of linear gold(I) were 11 to 38% too small, and those of square-planar gold(III) up to 1.9 mm/s off, most of all where the measured one is near zero.", "At Ta and Nb, a coarser mesh of k-points may change the gradient by up to a quarter, or by 0.04 × 10²¹ V/m² where it is small."]}, "run_times": {"this_property": ["r²SCAN single point with electric field gradients (6 atoms, 3,900 k-points): 70 s on 4 vCPUs (Intel Xeon).", "r²SCAN single point with electric field gradients on a coarser k-mesh as a check (6 atoms, 2,025 k-points): 57 s on 4 vCPUs (Intel Xeon).", "r²SCAN single point (6 atoms, 768 k-points): 24 s on 4 vCPUs (AMD EPYC).", "Together these used 10 vCPU-minutes."]}}